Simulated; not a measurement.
{"formula": "LaV2Ge2", "space_group": "I4/mmm", "property": "plasma frequency and Fermi velocity", "method": {"name": "r²SCAN", "program": "The DFT code and BoltzTraP2 26.3.1", "known_error": "In our tests on 28 metals, its plasma frequencies missed the measured ones by 13% in the median and were mostly too high, most of all in the magnets Fe and FeSn, at 1.7 and 2.6 times the measured."}, "notes": ["BoltzTraP2 interpolated the bands from 187 irreducible k-points. The sums over the Fermi surface are at 300 K, without spin–orbit coupling. The plasma frequency is Drude's, unscreened. All electrons are taken to have one mean free path λ, which isn't calculated. Correlations that make electrons heavier are left out.", "These are the figures of the magnetic order that is given, and can change much with that order."], "caution": "The crystal's structure or ground state is in some doubt; see the notes after the results.", "values": {"plasma_frequency_eV": 2.4, "rms_fermi_velocity_1e5_m_per_s": 2.56, "resistivity_times_mean_free_path_1e-16_ohm_m2": 24.1, "lowest_plasma_frequency_eV": 1.03, "highest_plasma_frequency_eV": 2.84, "resistivity_times_mean_free_path_along_best_axis_1e-16_ohm_m2": 17.7, "resistivity_times_mean_free_path_along_worst_axis_1e-16_ohm_m2": 88.0}, "structure": {"cell": {"a": 4.073, "c": 11.693}, "sites": [["La", "2a", 0, 0, 0], ["V", "4d", 0, 0.5, 0.25], ["Ge", "4e", 0, 0, 0.3843]], "relaxed_in": "r²SCAN", "starting_structure": "a calculated one from the Alexandria database"}, "ground_state": {"method": "r²SCAN", "program": "dft", "energy_above_hull_meV_per_atom": 51, "magnetic_order": "antiferromagnetic"}, "notes_on_the_results": {"notes": ["The plasma frequency is 2.84 eV in the ab plane and 1.03 along c, with a root mean square of 2.40. On their own k-mesh, these sums have 0.65 states per eV and atom at the Fermi level.", "The resistivity times λ is 17.7 × 10⁻¹⁶ Ω m² in the ab plane and 88.0 along c, with a harmonic mean of 24.1.", "The remaining notes are on the crystal's structure and ground state.", "Only some starts reach its moments, and DFT often gives such a metal moments that the real one lacks, so this one's may not be real."]}, "run_times": {"this_property": ["r²SCAN single point with band energies, 3 runs (5 atoms, 1,568 k-points, spin-polarised): from 15 s (bands at 87 k-points) to 23 s (bands at 320 k-points) on 16 vCPUs (AMD EPYC), summing to 55 s.", "BoltzTraP2, band interpolation and Boltzmann transport, 2 runs (5 atoms, 8 bands): 4 s (87 irreducible k-points) and 4 s (187 irreducible k-points) on 4 vCPUs (Intel Xeon).", "Together these used 15 vCPU-minutes."]}}